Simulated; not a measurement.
{"material": "I4/m Ti₅Se₄(110) on I4/mmm In(110)", "family": "joints between two conductors", "design": {"substrate": "In", "film": "Ti5Se4", "fit": 1}, "method": "One abrupt interface between two stoichiometric slabs in vacuum, at 0 K, with the film strained to the substrate. Indices are on the axes of each space group's standard setting. Each crystal was relaxed beforehand in r²SCAN+rVV10 in VASP. The learned potential PET-MAD ranked its faces and endings, and with D3 chose the arrangement, and but for magnetic metals and some other magnets set the film's thinning and inner displacements and each slab's far face, which DFT holds as they are. r²SCAN+rVV10 in our DFT code (PAW, 480 eV, dipole correction) relaxed up to 6 Å on each side of the interface, and the same atoms of each slab alone, for up to three pairs of endings. The values are those of the pair with the highest work of separation less the cost of its two cuts, which is the potential's less what the bare slabs gain in DFT.", "check_against_measurements": {"summary": "The works were compared with published values for 30 pairs. The 6 pairs of solid elements, whose values rest on estimated surface energies, were 0.27 J/m² off (root mean square), but the 24 of a metal on a carbide, nitride or boride, mostly measured as liquid drops and then raised by 28% (the median by which the solid metals' calculated surface energies exceed their liquids' measured surface tensions), were 1.3 J/m² too high on average, and their differences hardly beat predicting none (1.15 against 1.26 J/m²). The work functions of 41 faces, nearly all of elements, were 0.31 eV off, and 0.11 eV too low on average. Works between other compounds, and the distance, are unchecked. About a fifth of the library was added after this comparison: most of its magnets, ordered alloys and semimetals, every crystal of over 24 atoms, and those with Pr, Nd or a noble gas.", "properties": {"work of separation": {"bar": "missed, with an error in a change of 1.18 J/m², against a bar of 0.45 and 1.44 for predicting no change", "least_change_taken_as_resolved": "1.45 J/m²"}, "contact potential": {"bar": "missed, with an error in a change of 0.41 eV, against a bar of 0.30 and 0.82 for predicting no change", "least_change_taken_as_resolved": "0.45 eV"}}}, "warnings": ["Nothing tests how far the two crystals would react in time, or whether this interface could be grown. Other faces, endings or oxygen contents can give very different values."], "caution": "Some of these results are doubtful; see the notes after them.", "substrate": {"formula": "In", "space_group": "I4/mmm", "face": "(110)", "cells_in_the_ending": 1, "outer_planes_before_relaxing": "In, In at 2.3 Å", "bare_work_function_eV": 4.06}, "film": {"formula": "Ti5Se4", "space_group": "I4/m", "face": "(110)", "cells_in_the_ending": 1, "outer_planes_before_relaxing": "TiSe, Se at 0.8 Å, Ti at 1.8 Å, Ti at 2.3 Å", "on_the_relaxed_bare_face": "each element's outermost atom lies at a depth of 0.0 Å for Se and 0.2 Å for Ti", "note": "The lattice lengths are the unstrained crystal's, and the bare levels the strained film's.", "bare_work_function_eV": 3.49}, "fit": "2 cells of Ti₅Se₄(110) on 4 of In(110), with [001] along [1-11], in 44.2 Å² and 56 atoms; the film is strained by −2.6% and −4.8% in the plane and +2.4% along its normal", "values": {"work_of_separation_J_per_m2": 1.01, "shortest_distance_across_A": 2.99, "contact_potential_eV": -0.57}, "standard_errors": {}, "definitions": {"work_of_separation_J_per_m2": "The energy to part the interface into two relaxed slabs, with the film still strained.", "shortest_distance_across_A": "The shortest distance between an atom of the substrate and one of the film.", "contact_potential_eV": "The film's work function less the substrate's, on the bare faces that join."}, "search": ["the learned potential PET-MAD, with D3's dispersion, relaxed 32 placings, and has a work of separation of 1.09 J/m² for this one", "Ti₅Se₄ ends, before relaxing and in one cell of its face, in TiSe, Se at 0.8 Å, Ti at 1.8 Å, Ti at 2.3 Å"], "other_endings": [], "bonding": "shortest distance across 2.99 Å (Ti–In, the film's atom first); contacts within 1.17 times their covalent radii and 0.7 Å of both atoms' shortest: Ti–In 13.6 per nm² at 2.99–3.26 Å", "structure": {"cell_A": [[3.323, 0.0, 0.0], [-0.124, 13.29, 0.0], [0.0, 0.0, 38.4]], "symbols": "In In In In In In In In In In In In In In In In In In In In Se Ti Se Ti Ti Ti Se Ti Se Se Ti Se Ti Ti Ti Se Ti Se Se Ti Se Ti Ti Ti Se Ti Se Se Ti Se Ti Ti Ti Se Ti Se", "substrate_atoms": 20, "positions_from_the_learned_potential_A": [[-0.12, 13.29, 7.54], [1.65, 1.66, 9.88], [0.0, 0.0, 12.21], [0.81, 1.97, 15.03], [2.4, 13.18, 16.69], [-0.03, 3.32, 7.54], [1.62, 4.98, 9.88], [-0.03, 3.32, 12.21], [1.61, 5.01, 14.3], [2.55, 3.81, 17.12], [-0.06, 6.64, 7.54], [1.58, 8.3, 9.88], [-0.06, 6.64, 12.21], [2.52, 8.63, 15.04], [0.82, 6.54, 16.69], [-0.09, 9.97, 7.54], [1.55, 11.62, 9.88], [-0.09, 9.97, 12.21], [1.57, 11.65, 14.3], [0.69, 10.45, 17.14], [0.77, 11.89, 30.86], [0.82, 7.11, 30.62], [2.48, 8.92, 30.12], [2.44, 11.18, 29.01], [0.89, 0.07, 28.55], [0.81, 8.87, 28.13], [0.77, 11.16, 27.03], [2.42, 12.93, 26.27], [2.48, 8.2, 26.28], [2.42, 11.91, 23.93], [2.48, 7.18, 23.92], [0.81, 8.95, 23.16], [0.77, 11.25, 22.08], [2.54, 0.09, 21.63], [2.47, 8.86, 21.21], [2.42, 11.18, 20.14], [0.74, 12.88, 19.2], [0.82, 8.19, 19.39], [2.49, 5.24, 30.86], [2.54, 0.47, 30.62], [0.88, 2.28, 30.12], [0.84, 4.53, 29.01], [2.49, 6.71, 28.55], [2.53, 2.23, 28.13], [2.5, 4.51, 27.03], [0.83, 6.28, 26.27], [0.88, 1.56, 26.28], [0.83, 5.26, 23.93], [0.88, 0.54, 23.92], [2.53, 2.3, 23.15], [2.5, 4.6, 22.08], [0.83, 6.74, 21.64], [0.86, 2.22, 21.21], [0.84, 4.54, 20.14], [2.5, 6.23, 19.19], [2.52, 1.55, 19.39]], "relaxed_positions_A": [[-0.12, 13.29, 7.54], [1.65, 1.66, 9.88], [0.0, 0.0, 12.21], [0.78, 1.85, 14.98], [2.42, 13.1, 16.71], [-0.03, 3.32, 7.54], [1.62, 4.98, 9.88], [-0.03, 3.32, 12.21], [1.58, 4.93, 14.32], [2.52, 3.72, 17.14], [-0.06, 6.64, 7.54], [1.58, 8.3, 9.88], [-0.06, 6.64, 12.21], [2.54, 8.52, 14.99], [0.82, 6.47, 16.71], [-0.09, 9.97, 7.54], [1.55, 11.62, 9.88], [-0.09, 9.97, 12.21], [1.59, 11.58, 14.33], [0.74, 10.37, 17.16], [0.76, 11.84, 30.95], [0.81, 7.07, 30.71], [2.47, 8.88, 30.22], [2.43, 11.13, 29.1], [0.88, 0.02, 28.65], [0.8, 8.83, 28.23], [0.77, 11.11, 27.13], [2.42, 12.88, 26.37], [2.47, 8.16, 26.38], [2.42, 11.92, 23.97], [2.48, 7.2, 23.99], [0.81, 8.96, 23.23], [0.76, 11.27, 22.11], [2.54, 0.1, 21.67], [2.47, 8.89, 21.27], [2.42, 11.2, 20.16], [0.74, 12.89, 19.21], [0.83, 8.21, 19.43], [2.48, 5.2, 30.95], [2.54, 0.42, 30.71], [0.87, 2.23, 30.22], [0.83, 4.49, 29.1], [2.48, 6.67, 28.65], [2.53, 2.18, 28.23], [2.49, 4.47, 27.13], [0.82, 6.24, 26.37], [0.87, 1.51, 26.38], [0.83, 5.28, 23.97], [0.88, 0.55, 23.99], [2.53, 2.32, 23.23], [2.49, 4.62, 22.11], [0.82, 6.74, 21.67], [0.86, 2.24, 21.27], [0.84, 4.55, 20.15], [2.5, 6.24, 19.21], [2.52, 1.56, 19.43]], "largest_force_eV_per_A": 0.017}, "notes_on_the_results": {"warnings": ["The calculated cell of In differs in shape from its measured one by over 5%, so the fit and the strains may not be the real crystal's.", "In the joined cell, through much of the slab of In, some distances between neighbours have changed by about 0.6 Å beyond any strain, so it may no longer have the structure that is named."]}, "run_times": ["structure search with the learned potential PET-MAD and D3 (56 atoms): 95 s on 16 vCPUs (AMD EPYC).", "r²SCAN+rVV10 relaxation of a slab in our DFT code, 3 runs (20 to 56 atoms): 47 to 139 s each on 16 vCPUs (AMD EPYC, Intel Xeon).", "r²SCAN+rVV10 single point of a slab in our DFT code, 3 runs (20 to 56 atoms): 17 to 104 s each on 16 vCPUs (AMD EPYC)."]}